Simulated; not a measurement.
{"film": "amorphous In–Ga–Zn oxide (In:Ga:Zn = 4:2:3)", "defect": "one added H", "method": "Plane-wave PAW DFT in VASP 6.6.1, with the potentials In_d, Ga_d_GW, Zn, O and H, at 450 eV, in a periodic amorphous cell of about 72 metal atoms, made self-consistent at the one k-point (¼, ¼, ¼). Each run begins with a rough one in PBEsol, which in a charged cell gives a BRMIX warning, as it starts from neutral atoms. Every run is a single point at a structure that r²SCAN relaxed in our DFT code, in a cell that a learned potential had quenched. A defect's structure is a minimum from a search about one site. It needn't be the lowest there, nor its charge the stable one. The cell has one defect for about 100 O, and a uniform background cancels any charge. Its O are matched to the perfect film's by the least movement, which also names any vacant site, and a distance from the defect is from the nearest of that site and its H. The O K edge is the absorption of X-rays by one O's 1s electron, in the dipole approximation, as the mean of three polarisations. The cell is made self-consistent, without spin, with a whole 1s electron or half of one taken from that O and from the cell, in the meta-GGA r²SCAN or LAK. With that density held, the empty levels are found at four special k-points. A line's energy is its level, plus the cost in total energy of the whole hole in the same functional, plus one constant for each method, which puts crystalline ZnO's highest peak at 537.6 eV, the median of seven published spectra, which span 1.1 eV. Lines are Gaussians, 1 eV wide at half height, and there are no vibrations or excitations of a second electron. Everything is for 528 to 548 eV. The edge is where the cross-section first reaches 0.25 Mb, the mean energy is weighted by it, and a peak is a maximum that stands out by 3% of the highest. An initial-state shift is the depth of r²SCAN's 1s level with no hole, less the mean in the perfect cell. For that, the levels of the half of the atoms that lie furthest from the defect are aligned with the perfect cell's. The O is the hydroxyl's, or at a vacancy the one within 4 Å whose level the vacancy changes most, up or down. It's compared with the O at the same site of the perfect film. A film's spectrum would be the mean over all its O. The initial-state shifts aren't corrected for the charged defect's periodic images or background. In, Ga and Zn count as bonded to O within 2.65, 2.35 and 2.5 Å, and to H within 2.45, 2.2 and 2.25, and H to O within 1.3.", "film's_making": "The film is modelled by 6 cubic, periodic and stoichiometric cells of 168 atoms, with no surface and no hydrogen of their own. A learned potential cooled each from a melt, at 10 K/ps from 1,900 to 700 K, at no pressure. 2 more of this film's cells were dropped for beginning to crystallise. r²SCAN relaxed the cells to zero pressure, though a cube keeps a shear stress of about 1 GPa, and aged them: it put a vacancy (neutral, and +2) or a proton at each O, or a hydride beside each metal atom, relaxed, undid that and relaxed again, and kept any form that was over 0.04 eV lower with no O–O or metal–metal bond. A wider search can still find lower ones. A sputtered or ALD film isn't made so, and its structure may differ.", "known_errors": "At three sites in r²SCAN with a whole hole, a 3×3×3 mesh in place of the four k-points changed the cross-section by 1% on average, and moved the edge and peaks by at most 0.1 eV, though a faint peak can come or go. No larger cell was tried, and no second code has repeated a spectrum.", "lab_check": "Six measured peaks of crystalline β-Ga₂O₃, In₂O₃ and Mg(OH)₂ were compared with our nearest ones. On the scale that we had fixed beforehand, from the highest peaks of ZnO and MgO, r²SCAN's with a whole hole were 1.0 eV off on average, or 30% of the peaks' spacing, which misses our bar of 15%. That matched different peaks of MgO, so after seeing the spectra we set the scale here on ZnO alone. On it the miss is 0.5 eV (15%) with a whole hole in either functional, which is no fresh test. Half a hole does as well on the oxides, but gives no separate first peak in the hydroxide. The heights weren't checked, and we found no measured spectrum of a film like these or of a defect.", "series": "O K edges: added H atoms in amorphous In–Ga–Zn oxide (In:Ga:Zn = 4:2:3)", "cell": {"name": "cell 4, site 80", "atoms_with_no_defect": "In32 Ga16 Zn24 O96", "side_Å": 12.96, "film's_density_g/cm³": 6.04}, "charge": "+1", "hydrogen_is": "a hydroxyl", "atoms_within_4_Å_of_the_defect_or_described_below,_by_their_numbers_in_this_cell,_xyz_in_Å": "H 168: 0.00 0.00 0.00; O 117: 0.95 0.01 0.17; O 100: -0.49 -1.49 -1.68; Zn 69: 1.33 1.82 -0.66; O 75: -1.66 1.74 0.70; Zn 66: 1.62 -1.43 -1.52; Zn 63: -0.63 0.26 -2.63; In 31: -0.69 -2.68 0.10; In 7: 1.42 -0.98 2.18; O 80: -0.05 0.61 2.85; O 161: 0.06 2.08 -2.09; In 28: -1.84 -0.43 2.28; O 114: -2.54 -1.51 0.54; O 115: -0.44 -2.11 2.20; Zn 49: -1.59 2.50 -1.08; O 141: 1.39 -2.95 -0.22; In 12: -0.31 2.64 2.05; O 86: -2.46 0.94 -2.14; O 104: 1.59 -0.23 -3.01; O 149: 0.64 3.35 0.33; O 142: 3.40 -0.53 1.35; In 0: -3.53 -0.41 -1.01; O 81: 3.23 1.68 -1.08", "about_this_form": ["The perfect film here is a lower form of the cell, to which the search for this defect led."], "O": "atom 117", "is": "a hydroxyl's O", "neighbours_(and_how_many_O_each_metal_has)": "Zn at 2.02 Å (4 O), In at 2.29 Å (6 O), Zn at 2.32 Å (5 O); H at 0.970 Å", "from_the_defect_Å": 0.97, "in_the_perfect_film": "Zn at 1.91 Å (4 O), Zn at 2.04 Å (5 O), In at 2.12 Å (6 O)", "moved_from_there_Å": 0.17, "initial-state_shift_in_r²SCAN_eV": 1.15, "of_which_the_change_from_the_perfect_film_eV": 1.72, "absorption_in_the_perfect_film": {"cross-section_in_Mb_at_every_0.5_eV_from_528_eV": {"r²SCAN, whole hole": "0.00 0.00 0.00 0.00 0.02 0.08 0.19 0.29 0.43 0.64 0.79 0.90 0.94 0.87 0.83 0.77 0.69 0.68 0.66 0.66 0.63 0.53 0.45 0.42 0.46 0.47 0.45 0.43 0.43 0.44 0.45 0.43 0.38 0.37 0.37 0.39 0.41 0.43 0.44 0.43 0.42", "r²SCAN, half a hole": "0.00 0.00 0.01 0.03 0.08 0.16 0.22 0.31 0.45 0.58 0.75 0.92 0.95 0.96 0.94 0.87 0.87 0.89 0.90 0.88 0.77 0.62 0.53 0.56 0.60 0.58 0.55 0.52 0.52 0.53 0.52 0.47 0.44 0.43 0.44 0.46 0.49 0.50 0.49 0.47 0.45", "LAK, whole hole": "0.00 0.00 0.00 0.01 0.03 0.10 0.20 0.29 0.43 0.63 0.80 0.92 0.94 0.85 0.81 0.74 0.65 0.63 0.63 0.64 0.60 0.51 0.43 0.40 0.44 0.45 0.44 0.43 0.42 0.42 0.44 0.42 0.37 0.36 0.37 0.39 0.41 0.43 0.43 0.41 0.40"}, "peaks_in_eV_(and_Mb)": {"r²SCAN, whole hole": "533.8 (0.94), 540.3 (0.47)", "r²SCAN, half a hole": "534.7 (0.96), 537.1 (0.90), 540.0 (0.60), 546.4 (0.50)", "LAK, whole hole": "533.8 (0.95), 540.3 (0.45), 546.7 (0.43)"}, "edge_eV": {"r²SCAN, whole hole": 531.29, "r²SCAN, half a hole": 531.2, "LAK, whole hole": 531.29}, "mean_energy_eV": {"r²SCAN, whole hole": 538.5, "r²SCAN, half a hole": 538.6, "LAK, whole hole": 538.47}}, "absorption_with_the_defect": {"cross-section_in_Mb_at_every_0.5_eV_from_528_eV": {"r²SCAN, whole hole": "0.00 0.00 0.00 0.00 0.00 0.00 0.00 0.01 0.04 0.11 0.21 0.37 0.61 1.03 1.35 1.31 1.25 1.18 0.95 0.80 0.67 0.61 0.65 0.72 0.72 0.58 0.45 0.42 0.45 0.48 0.48 0.48 0.46 0.44 0.44 0.45 0.45 0.46 0.44 0.38 0.34", "r²SCAN, half a hole": "0.00 0.00 0.00 0.00 0.00 0.00 0.00 0.01 0.04 0.09 0.17 0.24 0.36 0.58 0.83 1.07 1.29 1.31 1.17 1.03 0.87 0.86 0.92 0.99 0.93 0.73 0.57 0.54 0.58 0.58 0.58 0.58 0.57 0.55 0.54 0.53 0.55 0.57 0.52 0.45 0.42", "LAK, whole hole": "0.00 0.00 0.00 0.00 0.00 0.00 0.00 0.00 0.04 0.13 0.23 0.38 0.61 1.02 1.36 1.34 1.22 1.15 0.95 0.80 0.67 0.57 0.58 0.66 0.71 0.61 0.45 0.40 0.41 0.45 0.46 0.47 0.47 0.44 0.43 0.43 0.43 0.43 0.43 0.39 0.34"}, "peaks_in_eV_(and_Mb)": {"r²SCAN, whole hole": "535.1 (1.37), 539.7 (0.74), 542.5 (0.48)", "r²SCAN, half a hole": "536.2 (1.33), 539.6 (0.99), 542.2 (0.59)", "LAK, whole hole": "535.2 (1.39), 539.9 (0.72), 543.7 (0.47)"}, "edge_eV": {"r²SCAN, whole hole": 533.13, "r²SCAN, half a hole": 533.58, "LAK, whole hole": 533.08}, "mean_energy_eV": {"r²SCAN, whole hole": 539.18, "r²SCAN, half a hole": 539.81, "LAK, whole hole": 539.13}}, "change_from_the_perfect_film_eV": {"edge": {"r²SCAN, whole hole": 1.85, "r²SCAN, half a hole": 2.38, "LAK, whole hole": 1.79}, "mean energy": {"r²SCAN, whole hole": 0.68, "r²SCAN, half a hole": 1.21, "LAK, whole hole": 0.66}}, "run_times": ["r²SCAN ground state, with core levels and field gradients, in VASP, 2 runs (168 to 169 atoms): 478 to 671 s each on 16 vCPUs (AMD EPYC, Intel Xeon).", "r²SCAN single point with a core hole, and its absorption at that density, in VASP, 2 runs (168 to 169 atoms): 1,386 to 2,571 s each on 16 vCPUs (AMD EPYC, Intel Xeon).", "r²SCAN single point with half a core hole, and its absorption at that density, in VASP, 2 runs (168 to 169 atoms): 1,927 to 1,950 s each on 16 vCPUs (AMD EPYC, Intel Xeon).", "LAK single point with a core hole, and its absorption at that density, in VASP, 2 runs (168 to 169 atoms): 2,034 to 3,362 s each on 16 vCPUs (AMD EPYC, Intel Xeon).", "LAK ground state, with core levels and field gradients, in VASP, 2 runs (168 to 169 atoms): 559 to 1,056 s each on 16 vCPUs (AMD EPYC, Intel Xeon)."]}